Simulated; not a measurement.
{"formula": "Mg2PtZn3", "space_group": "R-3m", "property": "plasma frequency and Fermi velocity", "method": {"name": "r²SCAN", "program": "The DFT code and BoltzTraP2 26.3.1", "known_error": "In our tests on 28 metals, its plasma frequencies missed the measured ones by 13% in the median and were mostly too high, most of all in the magnets Fe and FeSn, at 1.7 and 2.6 times the measured."}, "notes": ["BoltzTraP2 interpolated the bands from 1550 irreducible k-points. The sums over the Fermi surface are at 300 K, without spin–orbit coupling. The plasma frequency is Drude's, unscreened. All electrons are taken to have one mean free path λ, which isn't calculated. Correlations that make electrons heavier are left out."], "structure": {"cell": {"a": 5.077, "c": 12.81}, "sites": [["Mg", "6c", 0, 0, 0.3712], ["Pt", "3a", 0, 0, 0], ["Zn", "9d", 0.5, 0, 0.5]], "relaxed_in": "r²SCAN", "starting_structure": "a calculated one from the Alexandria database"}, "values": {"plasma_frequency_eV": 6.12, "rms_fermi_velocity_1e5_m_per_s": 9.66, "resistivity_times_mean_free_path_1e-16_ohm_m2": 13.1, "lowest_plasma_frequency_eV": 5.4, "highest_plasma_frequency_eV": 6.45, "resistivity_times_mean_free_path_along_best_axis_1e-16_ohm_m2": 11.7, "resistivity_times_mean_free_path_along_worst_axis_1e-16_ohm_m2": 16.9}, "ground_state": {"method": "r²SCAN", "program": "dft", "energy_above_hull_meV_per_atom": 0, "magnetic_order": "none"}, "notes_on_the_results": {"notes": ["The plasma frequency is 6.45 eV in the ab plane and 5.40 along c, with a root mean square of 6.12. On their own k-mesh, these sums have 0.24 states per eV and atom at the Fermi level.", "The resistivity times λ is 11.7 × 10⁻¹⁶ Ω m² in the ab plane and 16.9 along c, with a harmonic mean of 13.1.", "The remaining notes are on the crystal's structure and ground state.", "The crystal's relaxation began in space group C2/m with 6 atoms in the primitive cell, and ended within 0.03 Å of the higher symmetry of space group R-3m."]}, "run_times": {"this_property": ["r²SCAN single point with band energies (6 atoms, 8×8×8 k-mesh, bands at 205 k-points): 19 s on 4 vCPUs (AMD EPYC).", "r²SCAN single point with band energies, 4 runs (6 atoms, 8×8×8 k-mesh): from 9 s (bands at 595 k-points) to 14 s (bands at 1,550 k-points) on 16 vCPUs (AMD EPYC), summing to 42 s.", "BoltzTraP2, band interpolation and Boltzmann transport, 3 runs (6 atoms): from 9 s (2 bands, 205 irreducible k-points) to 20 s (3 bands, 1,550 irreducible k-points) on 4 vCPUs (AMD EPYC), summing to 38 s.", "Together these used 15 vCPU-minutes."]}}